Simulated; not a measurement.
{"film": "amorphous In–Ga–Zn oxide (In:Ga:Zn = 1:3:6)", "defect": "an oxygen vacancy", "method": "Plane-wave PAW DFT in VASP 6.6.1, with the potentials In_d, Ga_d_GW, Zn, O and H, at 450 eV, in a periodic amorphous cell of about 72 metal atoms, made self-consistent at the one k-point (¼, ¼, ¼). Each run begins with a rough one in PBEsol, which in a charged cell gives a BRMIX warning, as it starts from neutral atoms. Every run is a single point at a structure that r²SCAN relaxed in our DFT code, in a cell that a learned potential had quenched. A defect's structure is a minimum from a search about one site. It needn't be the lowest there, nor its charge the stable one. The cell has one defect for about 100 O, and a uniform background cancels any charge. Its O are matched to the perfect film's by the least movement, which also names any vacant site, and a distance from the defect is from the nearest of that site and its H. r²SCAN and LAK are meta-GGAs, and HSE06 is a screened hybrid. A shift is a core electron's binding energy, as XPS sees it, less its element's mean in the perfect cell. An initial-state shift has no hole, and is that of the depth of r²SCAN's 1s level, for the metals too. A shift with the hole comes from the cost in total energy of taking an electron from one atom's O 1s, In 3d, Ga 2p or Zn 2p shell and out of the cell, while the valence electrons relax, without spin, and the atoms and the other core electrons are held. That cost less the 1s level's depth is set against its mean over eight O, or two atoms of that metal, drawn at random from the perfect cell, and the difference is added to the initial-state shift. A defect's cell is aligned with the perfect one on the levels of the half of the atoms that lie furthest from the defect. The atoms described are any hydroxyl's O, the nearest metal to any H on metal and, where electrons are trapped, the nearby metal or pair of metals whose spheres gain most s electrons in r²SCAN. Beside an H, those must also match the metals that hold the electrons in our DFT code. If that leaves no O or no metal, the most changed one is added, which is that within 4 Å whose 1s level the defect moves most, up or down. In, Ga and Zn count as bonded to O within 2.65, 2.35 and 2.5 Å, and to H within 2.45, 2.2 and 2.25, and H to O within 1.3.", "film's_making": "The film is modelled by 8 cubic, periodic and stoichiometric cells of 154 atoms, with no surface and no hydrogen of their own. A learned potential cooled each from a melt, at 10 K/ps from 1,900 to 700 K, at no pressure. r²SCAN relaxed the cells to zero pressure, though a cube keeps a shear stress of about 1 GPa, and aged them: it put a vacancy (neutral, and +2) or a proton at each O, or a hydride beside each metal atom, relaxed, undid that and relaxed again, and kept any form that was over 0.04 eV lower with no O–O or metal–metal bond. A wider search can still find lower ones. A sputtered or ALD film isn't made so, and its structure may differ.", "known_errors": "An initial-state shift can have the wrong sign beside a defect: in our first 450 or so defects, r²SCAN's hole added 0.4 to 1.0 eV at a hydroxyl, and took 0.3 to 1.0 eV from a metal with trapped electrons, 0.2 ± 0.1 from a hydride's metal and 0.1 ± 0.2 from an O beside a vacancy. Beside a charged defect that was alone, with no free carriers, the shifts would be roughly 0.2 eV higher for each positive charge and lower for each negative one, which can be 100% of them, and that isn't added. The few drawn atoms leave the zero of the shifts with a hole unsure by about 0.04 eV, or 8% of a shift of 0.5 eV. In five defects' cells, a cutoff of 600 eV or four k-points moved r²SCAN's shifts by at most 0.01 eV, or 2% of their mean size. Between gases, such shifts were within about 5% of those of PySCF with all electrons, though each metal had only two or three gases. No larger cell was tried, and no second code has repeated a film.", "lab_check": "Against hydroxyls' measured O 1s shifts in eight crystalline hydroxides and oxyhydroxides, r²SCAN's were 14% (0.16 eV) off on average, mostly too small, which passes our bar of 25%. LAK's and HSE06's were 12% off. In amorphous InGaZnO₄, ZnGa₂O₄ and ZnAl₂O₄, seven separations of O 1s from a metal's line, less the same in that metal's own oxide, were 92% (0.23 eV) off in r²SCAN, which misses that bar, though the sources themselves scatter by 0.1 to 0.3 eV. The shifts of metal–metal bonds in GaSe and InSe had the right sign and were 33% too small, but are too few for a test. No shift at a vacancy or a hydride was checked.", "series": "XPS shifts: oxygen vacancies in amorphous In–Ga–Zn oxide (In:Ga:Zn = 1:3:6)", "cell": {"name": "cell 8, site 78", "atoms_with_no_defect": "In7 Ga21 Zn42 O84", "side_Å": 12.48, "film's_density_g/cm³": 5.44}, "charge": "0", "metals_about_the_vacant_site_in_the_perfect_film": "GaZn3", "atoms_within_4_Å_of_the_defect_or_described_below,_by_their_numbers_in_this_cell,_xyz_in_Å": "the vacant site: 0.00 0.00 0.00; Ga 13: 1.13 0.16 -1.13; Zn 58: 0.30 1.27 0.98; Zn 68: -1.96 -0.10 0.67; Zn 35: 0.09 -2.34 0.28; O 71: 1.27 -1.71 -1.25; O 70: -1.67 1.63 1.46; O 83: -1.66 -1.85 1.52; O 128: 1.37 -2.01 1.70; O 87: 0.81 2.88 0.04; O 90: 0.59 0.69 -2.91; O 91: -1.67 2.01 -1.77; O 74: 1.30 1.03 2.75; O 82: 2.99 0.56 -1.06; Ga 22: 1.26 -0.81 3.09; Ga 11: -1.23 0.81 -3.21; O 76: -2.12 -0.75 -2.80; Ga 20: -0.57 3.40 -1.03; O 139: -3.54 -0.80 -0.14; O 148: -1.09 -3.57 -0.52; Ga 17: 2.97 -2.38 -1.12", "atoms": [{"line": "O 1s of atom 83", "is": "the most changed O within 4 Å", "neighbours_(and_how_many_O_each_metal_has)": "Ga at 1.85 Å (4 O), Zn at 1.97 Å (3 O), Zn at 2.04 Å (5 O), Zn at 2.21 Å (4 O)", "from_the_defect_Å": 2.92, "in_the_perfect_film": "Ga at 1.82 Å (4 O), Zn at 2.00 Å (5 O), Zn at 2.01 Å (4 O), Zn at 2.41 Å (5 O)", "moved_from_there_Å": 0.21, "initial-state_shift_in_r²SCAN_eV": 0.15, "of_which_the_change_from_the_perfect_film_eV": 0.59, "shift_with_the_hole_eV": {"r²SCAN": 0.04, "LAK": 0.02, "HSE06": 0.04}}, {"line": "Ga 2p of atom 13", "is": "a metal with a share of the trapped electrons", "neighbours": "O at 1.88, 1.90 and 1.94 Å; nearest metal Zn at 2.53 Å", "from_the_defect_Å": 1.61, "in_the_perfect_film": "O at 1.85, 1.85, 1.87 and 1.87 Å; nearest metal Zn at 2.91 Å", "moved_from_there_Å": 0.26, "s_electrons_gained_in_r²SCAN": 0.09, "initial-state_shift_in_r²SCAN_eV": 0.03, "of_which_the_change_from_the_perfect_film_eV": -0.06, "shift_with_the_hole_eV": {"r²SCAN": -0.57, "LAK": -0.59, "HSE06": -0.63}}, {"line": "Zn 2p of atom 58", "is": "a metal with a share of the trapped electrons", "neighbours": "O at 1.93, 2.04 and 2.06 Å; nearest metal Ga at 2.53 Å", "from_the_defect_Å": 1.64, "in_the_perfect_film": "O at 1.92, 1.95, 1.99 and 2.03 Å; nearest metal Zn at 2.81 Å", "moved_from_there_Å": 0.41, "s_electrons_gained_in_r²SCAN": 0.06, "initial-state_shift_in_r²SCAN_eV": 0.71, "of_which_the_change_from_the_perfect_film_eV": 0.68, "shift_with_the_hole_eV": {"r²SCAN": 0.04, "LAK": 0.01, "HSE06": 0.02}}], "other_atoms_within_4_Å": {"columns": "the atom (and its neighbours), its distance from the defect in Å, its initial-state shift in r²SCAN, and the change in that from the perfect film, in eV", "rows": ["Zn 68 (3 O, was 4 O) 2.08 0.83 0.85", "Zn 35 (4 O, was 5 O) 2.36 0.07 0.46", "O 71 (Ga2Zn, was Ga2Zn2) 2.47 -0.14 -0.10", "O 70 (InZn3) 2.75 0.48 0.17", "O 128 (Ga2Zn) 2.97 0.25 0.01", "O 87 (GaZn2) 2.99 -0.21 -0.23", "O 90 (Ga2Zn) 3.04 0.21 -0.24", "O 91 (Ga3) 3.15 0.48 -0.03", "O 74 (GaZn3) 3.21 0.59 -0.09", "O 82 (GaZn2) 3.22 -0.02 -0.21", "Ga 22 (4 O) 3.44 -0.08 0.00", "Ga 11 (4 O) 3.53 -0.04 -0.05", "O 76 (Ga2Zn) 3.59 -0.01 -0.01", "Ga 20 (4 O) 3.60 0.06 -0.05", "O 139 (GaZn3) 3.64 0.21 0.15", "O 148 (Zn3) 3.77 -0.53 0.30", "Ga 17 (4 O) 3.97 0.01 -0.01"]}, "initial-state_shifts_in_r²SCAN_of_the_cell's_83_O": {"mean_change_from_the_perfect_film_of_the_12_within_4_Å_eV": 0.03, "greatest_eV": {"here": 1.21, "at_the_same_sites_in_the_perfect_film": 1.15}, "number_over_+0.8_eV": {"here": 1, "at_the_same_sites_in_the_perfect_film": 1}}, "mean_seconds_for_one_hole_on_16_vCPUs,_with_the_last_two_starting_from_r²SCAN's_orbitals": {"the start in PBEsol": 192, "r²SCAN": 246, "LAK": 316, "HSE06": 2080}, "run_times": ["r²SCAN ground state, with core levels and field gradients, in VASP, 2 runs (153 to 154 atoms): 494 to 995 s each on 16 vCPUs (AMD EPYC).", "single points with a core hole in r²SCAN, then LAK, then HSE06, in VASP, 3 runs (153 atoms): 2,370 to 3,318 s each on 16 vCPUs (Intel Xeon).", "LAK ground state, with core levels and field gradients, in VASP (153 atoms): 604 s on 16 vCPUs (Intel Xeon).", "HSE06 ground state, with core levels and field gradients, in VASP (153 atoms): 2,256 s on 16 vCPUs (Intel Xeon)."]}